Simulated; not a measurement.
{"formula": "KSe3", "space_group": "C2", "property": "spontaneous polarisation and its reversal", "method": {"name": "r²SCAN+rVV10, with a search for a non-polar structure from which the Berry phase could be followed, at 0 K", "program": "The DFT code, with our own scripts for that search", "known_error": "In our tests on eight crystals a second program repeated the reference's energy within about 4 meV per atom, but those references all had sound paths to their crystals, and lay less than 200 meV per atom above them."}, "notes": ["The reference was relaxed with its symmetry held, and is given with its own axes, origin and order of sites.", "The search went on to far references, which take a large shear, or a shift of over 1.2 Å for some atom or 0.56 Å as a root mean square.", "Of six far references that were found, DFT was given only the two that a learned potential, PET-OMat, chose after relaxing each itself. No value here is the potential's.", "References were sought only in the crystal's primitive cell. An antipolar order that needs a larger cell wasn't tried, and could lie far lower, even below the crystal."], "caution": "The crystal's structure or ground state is in some doubt; see the notes after the results.", "values": {"spontaneous_polarisation_μC_per_cm2": null, "switching_barrier_upper_bound_meV_per_atom": null, "polar_well_depth_upper_bound_meV_per_atom": 48.6, "ideal_switching_field_upper_bound_MV_per_cm": null, "reference_energy_above_the_crystal_meV_per_atom": 48.6, "reference_structure": {"space_group": "C2/m", "cell": {"a": 11.425, "b": 5.092, "c": 7.985, "beta": 92.38}, "sites": [["K", "4i", 0.0788, 0, 0.2646], ["Se", "4i", 0.1975, 0, 0.6508], ["Se", "4i", 0.3602, 0, 0.3005], ["Se", "4i", 0.3909, 0, 0.0089]]}}, "structure": {"cell": {"a": 11.207, "b": 5.376, "c": 8.107, "beta": 95.52}, "sites": [["K", "4c", 0.0728, 0, 0.2547], ["Se", "4c", 0.1349, 0.5089, 0.7045], ["Se", "4c", 0.1113, 0.4958, -0.0078], ["Se", "4c", 0.1966, 0.91, 0.6355]], "relaxed_in": "r²SCAN+rVV10", "starting_structure": "a calculated one from the Materials Project"}, "ground_state": {"method": "r²SCAN+rVV10", "program": "dft", "energy_above_hull_meV_per_atom": 67, "magnetic_order": "none"}, "notes_on_the_results": {"notes": ["No polarisation or barrier is given. The reference is a non-polar structure halfway to the reversed crystal, but it has no gap, or one under 0.15 eV, in r²SCAN+rVV10 (whose gaps are usually too narrow). Each atom is taken straight to a nearby place of its kind in the reversed copy, so routes on which a group turns far, and most on which layers slide, aren't tried.", "A far one, in space group C2/m, lies 67.1 meV per atom above the crystal. It gives no polarisation, since it has no gap, or one under 0.15 eV, in r²SCAN+rVV10 (whose gaps are usually too narrow).", "A far one, in space group I2_12_12_1, lies 140 meV per atom above the crystal. It gives no polarisation, since it has no gap, or one under 0.15 eV, in r²SCAN+rVV10 (whose gaps are usually too narrow).", "The remaining notes are on the crystal's structure and ground state.", "The crystal's relaxation moved far from the starting structure.", "Another structure of this formula, one built by analogy with a form of KS₃, in space group P2_1/c, lies 55 meV per atom below the crystal.", "At its size, the gap in r²SCAN+rVV10 is typically 20 to 40% too narrow, by our tests, and can be under half the real one."]}, "run_times": {"this_property": ["r²SCAN+rVV10 relaxation, 5 runs (8 atoms): from 12 s (72 k-points, 11 steps) to 21 s (80 k-points, 18 steps) on 16 vCPUs (AMD EPYC), summing to 87 s.", "r²SCAN+rVV10 relaxation (8 atoms, 75 k-points, 9 steps): 32 s on 4 vCPUs (AMD EPYC).", "r²SCAN+rVV10 single point, 3 runs (8 atoms): from 19 s (200 k-points) to 27 s (360 k-points) on 4 vCPUs, summing to 67 s.", "r²SCAN+rVV10 single point (8 atoms, 400 k-points): 9 s on 16 vCPUs (AMD EPYC).", "r²SCAN+rVV10 single point with band energies, 3 runs (8 atoms, 96 k-points): from 10 s (bands at 165 k-points) to 19 s (bands at 482 k-points) on 16 vCPUs (AMD EPYC), summing to 39 s.", "r²SCAN+rVV10 single point with band energies, 5 runs (8 atoms, 96 k-points): from 10 s (bands at 12 k-points) to 18 s (bands at 39 k-points) on 4 vCPUs, summing to 63 s.", "The learned potential PET-OMat, screening of polarisation-switching paths (8 atoms, 6 paths): 21 s on 4 vCPUs (AMD EPYC).", "Together these used 48 vCPU-minutes."]}}